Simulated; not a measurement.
{"film": "amorphous In–Ga–Zn oxide (In:Ga:Zn = 2:1:1)", "defect": "an oxygen vacancy", "method": "Plane-wave PAW DFT in VASP 6.6.1, with the potentials In_d, Ga_d_GW, Zn, O and H, at 450 eV, in a periodic amorphous cell of about 72 metal atoms, made self-consistent at the one k-point (¼, ¼, ¼). Each run begins with a rough one in PBEsol, which in a charged cell gives a BRMIX warning, as it starts from neutral atoms. Every run is a single point at a structure that r²SCAN relaxed in our DFT code, in a cell that a learned potential had quenched. A defect's structure is a minimum from a search about one site. It needn't be the lowest there, nor its charge the stable one. The cell has one defect for about 100 O, and a uniform background cancels any charge. Its O are matched to the perfect film's by the least movement, which also names any vacant site, and a distance from the defect is from the nearest of that site and its H. r²SCAN and LAK are meta-GGAs, and HSE06 is a screened hybrid. A shift is a core electron's binding energy, as XPS sees it, less its element's mean in the perfect cell. An initial-state shift has no hole, and is that of the depth of r²SCAN's 1s level, for the metals too. A shift with the hole comes from the cost in total energy of taking an electron from one atom's O 1s, In 3d, Ga 2p or Zn 2p shell and out of the cell, while the valence electrons relax, without spin, and the atoms and the other core electrons are held. That cost less the 1s level's depth is set against its mean over eight O, or two atoms of that metal, drawn at random from the perfect cell, and the difference is added to the initial-state shift. A defect's cell is aligned with the perfect one on the levels of the half of the atoms that lie furthest from the defect. The atoms described are any hydroxyl's O, the nearest metal to any H on metal and, where electrons are trapped, the nearby metal or pair of metals whose spheres gain most s electrons in r²SCAN. Beside an H, those must also match the metals that hold the electrons in our DFT code. If that leaves no O or no metal, the most changed one is added, which is that within 4 Å whose 1s level the defect moves most, up or down. In, Ga and Zn count as bonded to O within 2.65, 2.35 and 2.5 Å, and to H within 2.45, 2.2 and 2.25, and H to O within 1.3.", "film's_making": "The film is modelled by 8 cubic, periodic and stoichiometric cells of 171 atoms, with no surface and no hydrogen of their own. A learned potential cooled each from a melt, at 10 K/ps from 1,900 to 700 K, at no pressure. r²SCAN relaxed the cells to zero pressure, though a cube keeps a shear stress of about 1 GPa, and aged them: it put a vacancy (neutral, and +2) or a proton at each O, or a hydride beside each metal atom, relaxed, undid that and relaxed again, and kept any form that was over 0.04 eV lower with no O–O or metal–metal bond. A wider search can still find lower ones. A sputtered or ALD film isn't made so, and its structure may differ.", "known_errors": "An initial-state shift can have the wrong sign beside a defect: in our first 450 or so defects, r²SCAN's hole added 0.4 to 1.0 eV at a hydroxyl, and took 0.3 to 1.0 eV from a metal with trapped electrons, 0.2 ± 0.1 from a hydride's metal and 0.1 ± 0.2 from an O beside a vacancy. Beside a charged defect that was alone, with no free carriers, the shifts would be roughly 0.2 eV higher for each positive charge and lower for each negative one, which can be 100% of them, and that isn't added. The few drawn atoms leave the zero of the shifts with a hole unsure by about 0.04 eV, or 8% of a shift of 0.5 eV. In five defects' cells, a cutoff of 600 eV or four k-points moved r²SCAN's shifts by at most 0.01 eV, or 2% of their mean size. Between gases, such shifts were within about 5% of those of PySCF with all electrons, though each metal had only two or three gases. No larger cell was tried, and no second code has repeated a film.", "lab_check": "Against hydroxyls' measured O 1s shifts in eight crystalline hydroxides and oxyhydroxides, r²SCAN's were 14% (0.16 eV) off on average, mostly too small, which passes our bar of 25%. LAK's and HSE06's were 12% off. In amorphous InGaZnO₄, ZnGa₂O₄ and ZnAl₂O₄, seven separations of O 1s from a metal's line, less the same in that metal's own oxide, were 92% (0.23 eV) off in r²SCAN, which misses that bar, though the sources themselves scatter by 0.1 to 0.3 eV. The shifts of metal–metal bonds in GaSe and InSe had the right sign and were 33% too small, but are too few for a test. No shift at a vacancy or a hydride was checked.", "series": "XPS shifts: oxygen vacancies in amorphous In–Ga–Zn oxide (In:Ga:Zn = 2:1:1)", "cell": {"name": "cell 1, site 85", "atoms_with_no_defect": "In36 Ga18 Zn18 O99", "side_Å": 13.07, "film's_density_g/cm³": 6.1}, "charge": "+2", "metals_about_the_vacant_site_in_the_perfect_film": "In4", "atoms_within_4_Å_of_the_defect_or_described_below,_by_their_numbers_in_this_cell,_xyz_in_Å": "the vacant site: 0.00 0.00 0.00; In 27: 1.54 -1.29 0.72; O 116: -1.98 0.09 -1.01; O 85: 1.89 -0.78 -1.34; In 24: -1.87 -1.69 0.14; In 15: -1.87 1.84 0.08; In 19: 0.80 1.04 -2.31; O 72: -0.12 -2.58 0.85; O 113: -0.39 2.37 -1.33; O 121: -0.65 2.11 1.72; O 139: -1.90 -0.68 2.01; O 92: 3.13 0.18 0.73; O 96: 1.24 -0.93 2.89; O 86: 0.13 -0.48 -3.47; Zn 71: -0.65 -1.18 3.38; Ga 50: 3.65 0.51 -1.06; O 108: 2.69 1.89 -1.99; Ga 52: -1.84 1.68 3.07; O 114: -2.20 -3.04 -1.35", "atoms": [{"line": "O 1s of atom 85", "is": "the most changed O within 4 Å", "neighbours_(and_how_many_O_each_metal_has)": "In at 2.13 Å (5 O), In at 2.16 Å (5 O), Ga at 2.20 Å (5 O), In at 2.33 Å (5 O)", "from_the_defect_Å": 2.44, "in_the_perfect_film": "In at 2.05 Å (5 O), Ga at 2.07 Å (5 O), In at 2.24 Å (6 O), In at 2.31 Å (5 O)", "moved_from_there_Å": 0.41, "initial-state_shift_in_r²SCAN_eV": 0.51, "of_which_the_change_from_the_perfect_film_eV": 0.55, "shift_with_the_hole_eV": {"r²SCAN": 0.27, "LAK": 0.27, "HSE06": 0.31}}, {"line": "In 3d of atom 27", "is": "the most changed metal within 4 Å", "neighbours": "O at 2.10, 2.11, 2.16, 2.17 and 2.22 Å; nearest metal In at 3.15 Å", "from_the_defect_Å": 2.14, "in_the_perfect_film": "O at 2.08, 2.14, 2.20, 2.23, 2.24 and 2.24 Å; nearest metal In at 3.16 Å", "moved_from_there_Å": 0.1, "initial-state_shift_in_r²SCAN_eV": 0.58, "of_which_the_change_from_the_perfect_film_eV": 0.85, "shift_with_the_hole_eV": {"r²SCAN": 0.5, "LAK": 0.51, "HSE06": 0.57}}], "other_atoms_within_4_Å": {"columns": "the atom (and its neighbours), its distance from the defect in Å, its initial-state shift in r²SCAN, and the change in that from the perfect film, in eV", "rows": ["O 116 (In2Zn, was In3Zn) 2.22 0.07 0.24", "In 24 (5 O, was 6 O) 2.52 -0.21 0.05", "In 15 (5 O) 2.62 0.13 0.15", "In 19 (5 O) 2.66 0.28 0.71", "O 72 (In3) 2.72 0.17 0.53", "O 113 (In3) 2.75 0.09 0.51", "O 121 (InGaZn) 2.80 -0.23 0.30", "O 139 (In2Zn, was In2GaZn) 2.85 -0.20 0.08", "O 92 (In2Ga) 3.22 0.27 0.32", "O 96 (In2Zn2) 3.28 0.48 0.33", "O 86 (In2Ga) 3.51 -0.07 0.23", "Zn 71 (4 O) 3.64 0.13 0.10", "Ga 50 (5 O) 3.84 0.40 0.20", "O 108 (In2GaZn) 3.84 0.46 0.23", "Ga 52 (4 O, was 5 O) 3.95 0.19 0.25", "O 114 (In2Ga) 3.99 -0.28 0.01"]}, "initial-state_shifts_in_r²SCAN_of_the_cell's_98_O": {"mean_change_from_the_perfect_film_of_the_11_within_4_Å_eV": 0.3, "greatest_eV": {"here": 1.16, "at_the_same_sites_in_the_perfect_film": 1.03}, "number_over_+0.8_eV": {"here": 1, "at_the_same_sites_in_the_perfect_film": 1}}, "rough_addition_to_the_shifts_beside_the_defect_if_it_were_alone,_with_no_background_or_free_carriers,_as_a_point_charge_in_the_film's_calculated_static_permittivity_eV": 0.37, "mean_seconds_for_one_hole_on_16_vCPUs,_with_the_last_two_starting_from_r²SCAN's_orbitals": {"the start in PBEsol": 288, "r²SCAN": 580, "LAK": 692, "HSE06": 3292}, "run_times": ["r²SCAN ground state, with core levels and field gradients, in VASP, 2 runs (170 to 171 atoms): 657 to 736 s each on 16 vCPUs (AMD EPYC).", "single points with a core hole in r²SCAN, then LAK, then HSE06, in VASP, 2 runs (170 atoms): 4,405 to 5,301 s each on 16 vCPUs (AMD EPYC, Intel Xeon).", "LAK ground state, with core levels and field gradients, in VASP (170 atoms): 1,037 s on 16 vCPUs (Intel Xeon).", "HSE06 ground state, with core levels and field gradients, in VASP (170 atoms): 4,410 s on 16 vCPUs (AMD EPYC)."]}